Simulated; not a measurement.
{"formula": "Rb3Al2Bi3", "space_group": "Cmcm", "property": "effective masses", "method": {"name": "r²SCAN+rVV10 without spin–orbit coupling or phonons, as the bare bands' conductivity masses, averaged over each edge's carriers at 300 K", "program": "The DFT code and BoltzTraP2 26.3.1", "known_error": "Without spin–orbit coupling, masses in compounds of Tl, Pb, Bi, Po or At can be far off, and in our tests on two lead chalcogenides were about four times the measured ones or more."}, "notes": ["A carrier's mass is the harmonic mean over directions.", "The distance to the next band is the least at one k-point, among the states within 0.1 eV of the edge.", "Spin–orbit coupling on its heavy atoms can change the masses markedly.", "Coordinates of k are in the reciprocal axes of the conventional cell.", "The remaining notes are on the crystal's structure and ground state.", "The ground state's two gaps alone don't show whether spin–orbit coupling has inverted the bands.", "Without spin–orbit coupling, the gap in r²SCAN+rVV10 of a compound of Pb, Bi or Po can be far wider than the real one, as it is in PbTe and Bi₂Te₃.", "With spin–orbit coupling a gap in r²SCAN+rVV10 is usually too narrow, unless the bands are inverted, so it needn't be nearer the real one than the gap without."], "caution": "Some of these results are doubtful; see the notes after them.", "values": {"electron_mass_mₑ": 0.57, "electron_masses_by_direction_mₑ": {"along c": 0.26, "along a": 0.81, "along b": 6.5}, "electron_density_of_states_mass_mₑ": 0.97, "effective_density_of_conduction_states_at_300_K_per_cm3": 2.4e+19, "conduction_bottom_at": "zone-boundary point k = (1, 0, 0)", "distance_to_the_next_conduction_band_eV": 0.61, "hole_mass_mₑ": 0.52, "hole_masses_by_direction_mₑ": {"along c": 0.24, "along b": 0.8, "along a": 2.9}, "hole_density_of_states_mass_mₑ": 0.68, "effective_density_of_valence_states_at_300_K_per_cm3": 1.4e+19, "valence_top_at": "zone-boundary point k = (1, 0, 0)", "distance_to_the_next_valence_band_eV": 0.32}, "structure": {"cell": {"a": 21.834, "b": 8.144, "c": 6.974}, "sites": [["Rb", "4c", 0, 0.141, 0.25], ["Rb", "8g", 0.1777, 0.8221, 0.25], ["Al", "8e", 0.4197, 0, 0], ["Bi", "4c", 0, 0.6878, 0.25], ["Bi", "8g", 0.1505, 0.32, 0.25]], "relaxed_in": "r²SCAN+rVV10", "starting_structure": "a guess, made by putting other elements into another crystal's structure, and relaxing or resizing it with learned potentials"}, "ground_state": {"method": "r²SCAN+rVV10", "program": "dft", "energy_above_hull_meV_per_atom": 0, "magnetic_order": "none"}, "notes_on_the_results": {"notes": ["Spin–orbit coupling may invert these bands, which would make these masses false.", "With spin–orbit coupling the valence top is at Γ, so the holes' masses may differ from these."]}, "run_times": {"this_property": ["r²SCAN+rVV10 single point with band energies, 6 runs (16 atoms, 36 k-points): from 7 s (bands at 24 k-points) to 27 s (bands at 320 k-points) on 16 vCPUs (AMD EPYC), summing to 1.8 min.", "BoltzTraP2, band interpolation and Boltzmann transport (16 atoms, 5 bands, 632 irreducible k-points): 11 s on 4 vCPUs (AMD EPYC).", "Together these used 30 vCPU-minutes."]}}